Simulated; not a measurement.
{"formula": "MnCo2GaC", "space_group": "P4/mmm", "property": "orbital make-up of the electronic states", "method": {"name": "r²SCAN, with Löwdin's projections of the states", "program": "our DFT code", "known_error": "In our tests on 61 crystals, our DFT code and VASP agreed within 0.05 eV on a centre and 1 point on a share nine times in ten, but another choice of orbitals often changes a share by 10 to 60% of itself, and typically moves a centre by 0.1 eV, or by 0.3 for an early metal's d and 0.7 for a metal's p."}, "notes": ["Our DFT code projects the states on free atoms' orbitals, made orthogonal by Löwdin's method, and our own script averages over energy, so counts and shares are approximate.", "A shell's centre is the mean energy of the middle 80% of its filled states, over all its element's atoms, and its marks are the means around their 10% and 90% points. Its count includes its share of the bonds, so a formally empty shell has one too.", "Energies are from the Fermi level, and states are counted down to −12 eV, or −17 for Ga 4s, Ga 4p and C 2p. A shell may have gaps between its marks, so its centre is a mean and needn't be a level. Weight in a distant band can pull a mark far out, and the centre too.", "Densities of states are of both spins, and are converged to about 5%, except beside narrow peaks and in dips. Those at the Fermi level are averaged over about 0.1 eV, so beside a steep edge they take in its tail.", "The rest of the states lies in shells that aren't named, such as most elements' outer s, or in no orbital, as between the atoms. Most metals' empty p shells aren't projected on, so their neighbours' counts and shares take in part of that weight.", "The remaining notes are on the crystal's structure and ground state.", "r²SCAN puts the magnetic metals Cr, Fe and Co too low in energy beside many of their compounds, so one that has been made can seem unstable, most of all where that element is among its competing phases.", "r²SCAN can give a metal moments that are too large, or that the real one lacks, and can choose the wrong order."], "caution": "The crystal's structure or ground state is in some doubt; see the notes after the results.", "structure": {"cell": {"a": 3.795, "c": 3.848}, "sites": [["Mn", "1a", 0, 0, 0], ["Co", "2e", 0, 0.5, 0.5], ["Ga", "1c", 0.5, 0.5, 0], ["C", "1b", 0, 0, 0.5]], "relaxed_in": "r²SCAN", "starting_structure": "a calculated one from the Alexandria database"}, "values": {"filled_shells": {"Mn 3d": {"electrons_per_atom": 5.7, "centre_eV": -2.68, "lower_mark_eV": -5.5, "upper_mark_eV": -0.7}, "Co 3d": {"electrons_per_atom": 7.7, "centre_eV": -2.54, "lower_mark_eV": -5.2, "upper_mark_eV": -0.8}, "Ga 4s": {"electrons_per_atom": 1.3, "centre_eV": -7.55, "lower_mark_eV": -8.9, "upper_mark_eV": -3.6}, "Ga 4p": {"electrons_per_atom": 2.5, "centre_eV": -3.79, "lower_mark_eV": -7.4, "upper_mark_eV": -1.3}, "C 2p": {"electrons_per_atom": 3.5, "centre_eV": -5.54, "lower_mark_eV": -7.7, "upper_mark_eV": -2.4}}, "states_at_the_fermi_level_per_eV_per_atom": 0.41, "mean_states_per_eV_per_atom_in_ranges_from_the_fermi_level": {"−1.5 to 0 eV": 0.83, "−0.3 to 0 eV": 0.66, "0 to 0.3 eV": 0.28, "0 to 1.5 eV": 0.57}, "shares_at_the_fermi_level_percent": {"Co 3d": 57, "Mn 3d": 25, "Ga 4p": 6, "C 2p": 5, "Ga 4s": 2, "the rest": 5}, "states_at_the_fermi_level_per_eV_per_atom_of_its_element": {"Mn 3d": 0.52, "Co 3d": 0.59, "Ga 4s": 0.035, "Ga 4p": 0.13, "C 2p": 0.097}}, "ground_state": {"method": "r²SCAN", "program": "our DFT code", "energy_above_hull_meV_per_atom": 160, "magnetic_order": "antiferromagnetic"}, "notes_on_the_results": {"notes": ["Within 1.5 eV of the Fermi level the density of states, per eV and atom and averaged over about 0.1 eV, is highest (1.52) at −1.35 eV. It stays above half of that from −2.78 to −1.02 eV, which reaches beyond those 1.5 eV. Within 1.5 eV of the Fermi level it is lowest (0.27) at +0.15 eV.", "The remaining notes are on the crystal's structure and ground state.", "In its magnetic order, a distortion strains the crystal by up to 2.3%, which is averaged out in the structure that is given."]}, "run_times": {"this_property": ["Our DFT code, r²SCAN single point with density of states (10 atoms, 8×8×8 k-mesh, 15×15×15 k-mesh for the density of states, spin-polarised): 44 s on 16 vCPUs (AMD EPYC)."]}}